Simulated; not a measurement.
{"formula": "Y5SnTe5", "space_group": "C2/m", "property": "optical response and colour of a metal", "method": {"name": "r²SCAN+rVV10", "program": "dft", "known_error": "In our tests on 21 metals, its reflectance near 633 nm missed the measured one by 4 percentage points in the median, but by 19 to 28 in copper, TiN and AuAl₂, and in an earlier test by 38 in VN."}, "notes": ["The spectrum is that of independent particles, without local fields or spin–orbit coupling. The free electrons' damping isn't calculated, but taken as 0.1 eV. The transitions between bands are smeared by 0.1 eV, and their lifetimes, which would smooth peaks and dips, are left out.", "A reflectance is a flat surface's at normal incidence, and the colour is that of its mirror reflection in daylight. They and ε are means over polarisations. The film is free-standing and has that mean ε, and the sunlight is AM1.5G. The sphere is far smaller than the wavelength, and a value for a range is a mean over photon energy. The dip is the lowest clear local minimum from 390 to 750 nm, and its place is only rough.", "The lowest plasmon is taken as the first energy at which ε₁ rises through zero with an ε₂ under 2, or under 5 if that zero is sharp. The strongest peak of energy loss can lie far higher."], "structure": {"cell": {"a": 13.737, "b": 6.152, "c": 8.669, "beta": 108.42}, "sites": [["Y", "2a", 0, 0, 0], ["Y", "4i", 0.3382, 0, 0.168], ["Y", "4i", 0.3381, 0, 0.6703], ["Sn", "2b", 0, 0.5, 0], ["Te", "2d", 0, 0.5, 0.5], ["Te", "4i", 0.1663, 0, 0.8298], ["Te", "4i", 0.1671, 0, 0.3368]], "relaxed_in": "r²SCAN+rVV10", "starting_structure": "a calculated one from the Alexandria database"}, "values": {"unscreened_plasma_energy_of_free_electrons_eV": 2.68, "least_unscreened_plasma_energy_over_polarisations_eV": 2.45, "polarisation_of_plasmon_and_onset": "in the direction in which the crystal conducts best", "lowest_plasmon_eV": 0.89, "interband_onset_eV": null, "width_of_clear_window_above_plasmon_eV": 0.22, "reflectance_percent": {"450 nm": 32, "550 nm": 30, "633 nm": 28, "650 nm": 28}, "permittivity_at_633_nm": {"ε1": 7.3, "ε2": 5.7}, "dip_in_reflectance": {"wavelength_nm": 630, "reflectance_percent": 28}, "interband_ε2": {"0.5 eV": 3.2, "0.75 eV": 3.4, "1 eV": 1.8, "1.25 eV": 3.4, "1.5 eV": 6.9, "2 eV": 5.5, "3 eV": 8.6, "5 eV": 8.2}, "colour_CIELAB": {"L*": 61, "a*": 0, "b*": -4, "C*": 4}, "sunlight_absorbed_by_an_opaque_piece_percent": 68, "daylight_through_a_10_nm_film_percent": 51, "width_of_hyperbolic_range_eV": 0.0, "absorption_of_a_small_sphere_in_water_um2_per_um3": {"400 to 700 nm": 10, "700 to 1350 nm": 5.0}, "mean_interband_ε2_from_800_to_2500_nm": 3.5}, "ground_state": {"method": "r²SCAN+rVV10", "program": "dft", "energy_above_hull_meV_per_atom": 0, "magnetic_order": "none"}, "notes_on_the_results": {"notes": ["The free electrons' plasma energy is 2.68 eV (2.9 along b, 2.7 at 50° from c and 2.4 at 31° from a). The plasmon is given for light polarised in the direction in which the crystal conducts best. With the transitions between bands, the lowest plasmon lies at 0.89 eV, where that polarisation's ε₁ rises through zero and ε₂, with the free electrons' part, is 1.7.", "Up to 8 eV, the mean ε₂ of the transitions between bands has local peaks of 7.4 at 1.6 eV and 9.1 at 3.3 eV. For light polarised in the direction in which the crystal conducts best, the ε₂ of the transitions between bands is already over 1 at 0.3 eV, the lowest energy that is looked at, so no onset is given. But it falls under 1 higher up. Counting only energies below 5 eV, it stays there longest from 0.67 eV, and that stretch ends at 1.11 eV. It stays under 1 from the plasmon up to 1.11 eV, which is a clear window of 0.22 eV.", "At 633 nm, depending on the polarisation, the reflectance runs from 26 to 31%, a contrast of 5 points.", "Between 0.5 and 5 eV, a small sphere of it in water absorbs with its most prominent peak at 0.79 eV, where its cross-section for each volume is 23 μm² per μm³ and ε is −3.5 + 2.3i for the polarisation that absorbs most. By 5 eV that cross-section has risen further, to 44. The sphere's plasmon needs ε₁ near −3.5 and a small ε₂.", "From 5.84 eV to 6.28 eV, ε₁ is negative for one polarisation and positive for another, and that is the widest of several such stretches. But to count as hyperbolic it has to be larger in size than ε₂ in both, and no such range is 0.05 eV wide. Within that stretch it comes nearest at 6.11 eV, where ε is −0.71 + 7.2i at 12° from c and 0.77 + 7.9i at 30° from a."]}, "run_times": {"this_property": ["r²SCAN+rVV10 single point with independent-particle optics (11 atoms, 200 k-points, 100-point k-mesh for the optics, 195 bands, k·p interpolation between the k-points): 62 s on 16 vCPUs (AMD EPYC)."]}}